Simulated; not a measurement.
{"formula": "YV6Ge6", "space_group": "Immm", "property": "electric field gradients and quadrupole couplings", "method": {"name": "r²SCAN", "program": "dft", "known_error": "In our tests on 74 crystals, 83 quadrupole couplings of various elements lay typically 10% from the measured ones, and within 25% four times in five, though small ones can be far off."}, "notes": ["The gradients are for atoms at rest. Vzz is the tensor's principal value of largest size. A coupling is the size of eQVzz/h, for the isotope's tabulated quadrupole moment Q (Stone, IAEA, INDC(NDS)-0833, 2021). A site's number counts its element's sites in the structure's order."], "caution": "Some of these results are doubtful; see the notes after them.", "structure": {"cell": {"a": 5.228, "b": 8.422, "c": 9.05}, "sites": [["Y", "2a", 0, 0, 0], ["V", "4h", 0, 0.2459, 0.5], ["V", "8k", 0.25, 0.25, 0.25], ["Ge", "4g", 0, 0.3425, 0], ["Ge", "4i", 0, 0, 0.3333], ["Ge", "4j", 0.5, 0, 0.1646]], "relaxed_in": "r²SCAN", "starting_structure": "a calculated one from the Alexandria database"}, "values": {"sites": {"Y": {"Vzz_1e21_V_per_m2": -2.84, "asymmetry": 0.42}, "V1": {"Vzz_1e21_V_per_m2": -5.47, "asymmetry": 0.72, "Vzz_axis": "along c", "isotope": "51V", "quadrupole_coupling_size_MHz": 6.88, "highest_NQR_line_MHz": 1.39}, "V2": {"Vzz_1e21_V_per_m2": -5.37, "asymmetry": 0.83, "Vzz_axis": "at 55° to its shortest bond (to Ge)", "isotope": "51V", "quadrupole_coupling_size_MHz": 6.75, "highest_NQR_line_MHz": 1.34}, "Ge1": {"Vzz_1e21_V_per_m2": 2.61, "asymmetry": 0.13, "isotope": "73Ge", "quadrupole_coupling_size_MHz": 12.4, "highest_NQR_line_MHz": 2.06}, "Ge2": {"Vzz_1e21_V_per_m2": -16.9, "asymmetry": 0.49, "isotope": "73Ge", "quadrupole_coupling_size_MHz": 80.3, "highest_NQR_line_MHz": 13.1}, "Ge3": {"Vzz_1e21_V_per_m2": -14.7, "asymmetry": 0.5, "isotope": "73Ge", "quadrupole_coupling_size_MHz": 69.4, "highest_NQR_line_MHz": 11.3}}}, "ground_state": {"method": "r²SCAN", "program": "dft", "energy_above_hull_meV_per_atom": 7, "magnetic_order": "none"}, "notes_on_the_results": {"notes": ["By Löwdin's projections, V1's d orbitals hold 4.00 electrons, and dxy + dx²−y² − (dxz + dyz)/2 − dz² is −0.18, with z along the axis of Vzz; V2's d orbitals hold 4.00 electrons, and dxy + dx²−y² − (dxz + dyz)/2 − dz² is −0.17, with z along the axis of Vzz. These counts move charge from anions to cations, so they compare only between sites with like neighbours, and to about 0.03 electron. A positive imbalance makes Vzz more positive, but uneven p orbitals, which aren't counted, often outweigh it.", "At Y, Ge1, Ge2 and Ge3, a coarser mesh of k-points may change the gradient by up to a quarter, or by 0.04 × 10²¹ V/m² where it is small.", "Where the asymmetry is near 1, Vzz's sign and axis say little.", "The remaining notes are on the crystal's structure and ground state.", "Another structure of this formula, one built by analogy with a form of YMn₆Ge₆, in space group P6/mmm, lies 7 meV per atom below the crystal."]}, "run_times": {"this_property": ["r²SCAN single point with electric field gradients, 2 runs (13 atoms): 12 s (500 k-points) and 18 s (1,008 k-points) on 16 vCPUs (AMD EPYC).", "r²SCAN single point (13 atoms, 500 k-points): 15 s on 16 vCPUs (AMD EPYC).", "Together these used 12 vCPU-minutes."]}}